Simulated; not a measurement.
{"formula": "V3Ru4Ge", "space_group": "Pmmm", "property": "Bader charges", "method": {"name": "r²SCAN, with Bader's analysis of the density", "program": "our DFT code", "known_error": "In our tests on over 100 crystals, our DFT code's and VASP's mean charges of an element differed by 0.01 e in the median, and by about 0.3 e at most, in perchlorates, where our DFT code's match a calculation with all the electrons."}, "notes": ["Sites are numbered by element in the order of the structure's list, and are given only where an element's atoms differ by 0.05 e or more.", "A Bader charge is not an oxidation state: in a salt it's usually smaller, and in an alloy it also counts how the atoms share the space.", "Our own script averages the atoms' charges, and gives any maximum of the density on a bond between two like atoms of a non-metal or metalloid to those atoms.", "Electrons between the atoms, as in an electride, count as an atom's unless the density has a maximum there.", "The remaining notes are on the crystal's structure and ground state.", "r²SCAN can give a metal moments that are too large, or that the real one lacks, and can choose the wrong order."], "structure": {"cell": {"a": 3.004, "b": 4.213, "c": 8.475}, "sites": [["V", "1a", 0, 0, 0], ["V", "2r", 0, 0.5, 0.2454], ["Ru", "1f", 0.5, 0.5, 0], ["Ru", "1h", 0.5, 0.5, 0.5], ["Ru", "2s", 0.5, 0, 0.2534], ["Ge", "1c", 0, 0, 0.5]], "relaxed_in": "r²SCAN", "starting_structure": "a calculated one from the Alexandria database"}, "values": {"mean_charges_e": {"V": 1.13, "Ru": -0.9, "Ge": 0.22}, "charges_of_unlike_sites_e": {"Ru1": -1.11, "Ru2": -0.68, "Ru3": -0.9}, "mean_basin_volumes_Å3": {"V": 9.3, "Ru": 16.8, "Ge": 12.3}}, "ground_state": {"method": "r²SCAN", "program": "our DFT code", "energy_above_hull_meV_per_atom": 39, "magnetic_order": "ferromagnetic"}, "notes_on_the_results": {"notes": ["The remaining notes are on the crystal's structure and ground state.", "Another structure of this formula, one built by analogy with a form of V₃Ru₄Si, in space group R-3m, lies 37 meV per atom below the crystal."]}, "run_times": {"this_property": ["Our DFT code, r²SCAN single point with Bader charges (8 atoms, 768 k-points, spin-polarised): 32 s on 16 vCPUs (AMD EPYC)."]}}